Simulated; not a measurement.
{"formula": "W5Si3", "space_group": "I4/mcm", "property": "relaxed structure and formation energy", "method": {"name": "r²SCAN", "program": "our DFT code", "known_error": "On alloys and other crystals with few anions or none in our tests, it missed measured formation enthalpies by 0.05 eV per atom and volumes by 1.5% on average."}, "notes": ["A learned potential took the relaxation's first steps, and DFT finished it. No distortion of lower symmetry was looked for, except any that an order of spins or orbitals brings, so the crystal may be unstable against one.", "The values with spin–orbit coupling rest on a further run, with no atom moved. All the others leave it out. In our tests on six compounds, our DFT code and VASP differed by 0.01 eV per atom on average in the coupling's effect on the formation energy.", "The hull is built from a list of measured and predicted phases of these elements, in the same method. Most of those were relaxed by a learned potential and then loosely by DFT, which in a few left the potential's cell as it was.", "In our tests the cohesive energies of 22 transition metals missed by 0.4 eV per atom on average, and a compound carries its elements' errors in proportion.", "The states at the Fermi level are averaged over about 0.1 eV.", "A label such as W1 counts that element's sites, in the structure's order.", "The formation energy is relative to bcc W and diamond Si.", "Our list of phases has no other structure of this formula, so none was compared."], "values": {"formation_energy_eV_per_atom": -0.158, "energy_above_hull_meV_per_atom": 20, "cohesive_energy_eV_per_atom": 6.89, "band_gap_eV": 0.0, "states_at_fermi_level_per_eV_per_atom": 0.46, "unenhanced_sommerfeld_coefficient_mJ_per_K2_per_mol_of_atoms": 1.08, "density_g_per_cm3": 14.58, "volume_Å3_per_atom": 14.28, "magnetic_order": "none", "formation_energy_with_spin_orbit_eV_per_atom": -0.134, "band_gap_with_spin_orbit_eV": 0.0, "states_at_fermi_level_with_spin_orbit_per_eV_per_atom": 0.49, "dimensions_of_bonding": 3, "is_polar": false, "nearest_neighbours_Å": {"Si–Si": 2.47, "W–W": 2.47, "W–Si": 2.53}, "neighbours": {"W1": "10 W (2 at 2.47 and 8 at 3.02 Å) and 4 Si at 2.60 Å", "W2": "6 Si at 2.53 to 2.82 Å and 9 W at 2.73 to 3.21 Å", "Si1": "2 Si at 2.47 Å and 8 W at 2.58 Å", "Si2": "10 W at 2.53 to 2.82 Å"}, "lowest_mixture_of_other_formulas": [{"formula": "W2Si", "space_group": "Fddd", "share_of_atoms": 0.825, "formation_energy_eV_per_atom": -0.158, "structure_is_from": "OQMD"}, {"formula": "W3Si4", "space_group": "I4/mmm", "share_of_atoms": 0.175, "formation_energy_eV_per_atom": -0.27, "structure_is_from": "Alexandria"}], "energy_above_that_mixture_meV_per_atom": 20}, "measured": ["The measured superconducting critical temperature is 2.7 K (quoted by Xie et al., arXiv:1508.01234, 2015).", "Measured: density 14.4 g/cm³ (298 K).", "Measured: density 14.54 g/cm³ (W5Si3 type).", "Measured: formation enthalpy -170 kJ/mol.", "Measured: formation enthalpy -135.1 kJ/mol (tetragonal, 298 K).", "Measured: formation enthalpy -195 kJ/mol (tetragonal, 298 K)."], "structure": {"cell": {"a": 9.621, "c": 4.937}, "sites": [["W", "4b", 0, 0.5, 0.25], ["W", "16k", 0.0755, 0.2236, 0], ["Si", "4a", 0, 0, 0.25], ["Si", "8h", 0.1678, 0.6678, 0]], "relaxed_in": "r²SCAN", "before_relaxation": {"source": "a calculated one from the Materials Project", "space_group": "I4/mcm", "cell": {"a": 9.631, "c": 4.941}, "sites": [["W", "4b", 0, 0.5, 0.25], ["W", "16k", 0.0759, 0.2233, 0], ["Si", "4a", 0, 0, 0.25], ["Si", "8h", 0.1678, 0.6678, 0]]}}, "notes_on_the_results": {"notes": ["The relaxed crystal is itself among the listed phases, one from the Materials Project, and the Materials Project or the COD lists a sample in its space group.", "No lower state came from starting with parallel spins."]}, "run_times": {"relaxation_and_ground_state": ["Our DFT code, r²SCAN single point, 5 runs (16 atoms): from 7 s (160 k-points, light settings) to 43 s (160 k-points, spin-polarised, light settings) on 4 vCPUs, summing to 92 s.", "Our DFT code, r²SCAN relaxation (16 atoms, 160 k-points, 4 steps): 16 s on 16 vCPUs (Intel Xeon).", "Our DFT code, r²SCAN single point with band energies (16 atoms, 192 k-points, bands at 129 k-points): 23 s on 16 vCPUs (AMD EPYC).", "Our DFT code, r²SCAN single point with density of states (16 atoms, 81 k-points, 648-point k-mesh for the density of states): 5 s on 16 vCPUs (AMD EPYC).", "Our DFT code, r²SCAN+SOC single point with density of states (16 atoms, 81 k-points, 648-point k-mesh for the density of states): 71 s on 16 vCPUs (AMD EPYC).", "Together these used 37 vCPU-minutes."]}}